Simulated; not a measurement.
{"series": "Permittivity and gap: perovskite AZrO₃ with 1 Zr vacancy and 2 O vacancies in 8 formula units, in the lowest arrangement found, stress-free", "what_changes": "A", "about": "These values are gathered from the members' own records, and the series may have further members that aren't given here. A pair of members is compared in the methods that have both. The methods disagree on it if two put it in opposite orders, each by more than any stated margin, and it's otherwise too close to tell if one is within that margin. Signs are counted likewise. A percentage is null where the mean size is within the margin. Agreement between methods doesn't show that they're right.", "quantities": [{"quantity": "1000 over the mean static permittivity", "methods_and_checks": ["DFT in VASP at 0 K, in small ordered cells, from structures that the learned potential PET-MAD proposed. Each functional has its own relaxations. A ferroelectric cell's permittivity is that of one frozen domain. So a dopant or strain that makes it more polar can lower it here, and yet raise it at room temperature, by bringing the Curie point nearer. No such permittivity has a check against measurements. Of the checks against measurements that bear on such cells, r²SCAN+rVV10 passed 2 and missed 1, as the members' records say. It missed the check of changes with doping and alloying. A doped cell is one arrangement in one shape of cell, either of which can decide the sign of a change."], "members": [{"member": "Ba", "note": "By formal charges, its ions' shifts give a polarisation in µC/cm² of 10 in r²SCAN+rVV10, 11.3 in PBEsol and 11 in the LDA. Its own record lists a doubt.", "r²SCAN+rVV10": 24.8, "PBEsol": 15.9, "LDA": 21.0}, {"member": "Sr", "note": "The perovskite cell ends in another form in r²SCAN+rVV10 than in PBEsol and the LDA, so their values are for different structures, in which some distances differ by about 1.4 Å or more, even at one volume. Its own record lists a doubt.", "r²SCAN+rVV10": 37.6, "PBEsol": 45.6, "LDA": 50.7}], "agreement": {"margin": 0.5, "all methods": {"on_each_member's_sign": {"agree": 2, "disagree": 0}, "on_each_pair's_order": {"agree": 1, "disagree": 0}}, "PBEsol against r²SCAN+rVV10": {"on_each_member's_sign": {"agree": 2, "disagree": 0}, "on_each_pair's_order": {"agree": 1, "disagree": 0}, "mean_difference": -0.45, "mean_absolute_difference_as_percent_of_the_mean_size": 27.1, "mean_absolute_difference_in_changes_between_members_as_percent_of_their_mean_size": 132.0}, "LDA against r²SCAN+rVV10": {"on_each_member's_sign": {"agree": 2, "disagree": 0}, "on_each_pair's_order": {"agree": 1, "disagree": 0}, "mean_difference": 4.65, "mean_absolute_difference_as_percent_of_the_mean_size": 27.1, "mean_absolute_difference_in_changes_between_members_as_percent_of_their_mean_size": 132.0}}}, {"quantity": "the permittivity between fields of ±1 MV/cm along the most polarisable axis", "methods_and_checks": ["DFT in VASP at 0 K, in small ordered cells, from structures that the learned potential PET-MAD proposed. Each functional has its own relaxations. For such cells it has no check against measurements. A doped cell is one arrangement in one shape of cell, either of which can decide the sign of a change."], "members": [{"member": "Ba", "note": "Its own record lists a doubt.", "r²SCAN+rVV10": 44.6, "PBEsol": 64.5, "LDA": 53.0}, {"member": "Sr", "note": "The perovskite cell ends in another form in r²SCAN+rVV10 than in PBEsol and the LDA, so their values are for different structures, in which some distances differ by about 1.4 Å or more, even at one volume. Its own record lists a doubt.", "r²SCAN+rVV10": 29.8, "PBEsol": 25.3, "LDA": 22.2}], "agreement": {"margin": 1.3, "all methods": {"on_each_member's_sign": {"agree": 2, "disagree": 0}, "on_each_pair's_order": {"agree": 1, "disagree": 0}}, "PBEsol against r²SCAN+rVV10": {"on_each_member's_sign": {"agree": 2, "disagree": 0}, "on_each_pair's_order": {"agree": 1, "disagree": 0}, "mean_difference": 7.7, "mean_absolute_difference_as_percent_of_the_mean_size": 32.8, "mean_absolute_difference_in_changes_between_members_as_percent_of_their_mean_size": 164.9}, "LDA against r²SCAN+rVV10": {"on_each_member's_sign": {"agree": 2, "disagree": 0}, "on_each_pair's_order": {"agree": 1, "disagree": 0}, "mean_difference": 0.4, "mean_absolute_difference_as_percent_of_the_mean_size": 21.5, "mean_absolute_difference_in_changes_between_members_as_percent_of_their_mean_size": 108.1}}}, {"quantity": "the gap, in eV", "methods_and_checks": ["DFT in VASP at 0 K, in small ordered cells, from structures that the learned potential PET-MAD proposed. Each functional has its own relaxations, but for the hybrids and any G₀W₀, which are on the r²SCAN+rVV10 structures. Of the checks against measurements that bear on such cells, HSE06 passed 1 and missed none, as the members' records say. A doped cell is one arrangement in one shape of cell, either of which can decide the sign of a change."], "members": [{"member": "Ba", "note": "Its own record lists a doubt.", "r²SCAN+rVV10": 2.96, "PBEsol": 2.59, "LDA": 2.58, "HSE06": 4.13, "dielectric-dependent hybrid": 4.58}, {"member": "Sr", "note": "The perovskite cell ends in another form in r²SCAN+rVV10 than in PBEsol and the LDA, so their values are for different structures, in which some distances differ by about 1.4 Å or more, even at one volume. Its own record lists a doubt.", "r²SCAN+rVV10": 3.36, "PBEsol": 3.15, "LDA": 3.11, "HSE06": 4.5, "dielectric-dependent hybrid": 5.08}], "agreement": {"margin": 0.02, "all methods": {"on_each_member's_sign": {"agree": 2, "disagree": 0}, "on_each_pair's_order": {"agree": 1, "disagree": 0}}, "PBEsol against r²SCAN+rVV10": {"on_each_member's_sign": {"agree": 2, "disagree": 0}, "on_each_pair's_order": {"agree": 1, "disagree": 0}, "mean_difference": -0.29, "mean_absolute_difference_as_percent_of_the_mean_size": 9.2, "mean_absolute_difference_in_changes_between_members_as_percent_of_their_mean_size": 40.0}, "LDA against r²SCAN+rVV10": {"on_each_member's_sign": {"agree": 2, "disagree": 0}, "on_each_pair's_order": {"agree": 1, "disagree": 0}, "mean_difference": -0.315, "mean_absolute_difference_as_percent_of_the_mean_size": 10.0, "mean_absolute_difference_in_changes_between_members_as_percent_of_their_mean_size": 32.5}, "HSE06 against r²SCAN+rVV10": {"on_each_member's_sign": {"agree": 2, "disagree": 0}, "on_each_pair's_order": {"agree": 1, "disagree": 0}, "mean_difference": 1.16, "mean_absolute_difference_as_percent_of_the_mean_size": 36.6, "mean_absolute_difference_in_changes_between_members_as_percent_of_their_mean_size": 7.5}, "dielectric-dependent hybrid against r²SCAN+rVV10": {"on_each_member's_sign": {"agree": 2, "disagree": 0}, "on_each_pair's_order": {"agree": 1, "disagree": 0}, "mean_difference": 1.67, "mean_absolute_difference_as_percent_of_the_mean_size": 52.8, "mean_absolute_difference_in_changes_between_members_as_percent_of_their_mean_size": 25.0}}}]}